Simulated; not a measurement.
{"formula": "LiMnUSe4", "space_group": "Imma", "property": "magnetic ground state among collinear orders", "method": {"name": "r²SCAN+rVV10", "program": "dft", "known_error": "On compounds of Ce, Yb and the actinides in our tests, it told rightly whether a magnet has a net moment or is an antiferromagnet in 29 of 41, and gave moments to 30 of 43 that have no magnetic order. Its competing phases and elements may have used any of our builds. Put on one zero, their energies agreed within 0.13 meV per atom in nine of ten, but about one magnetic run in fifty ended in another state."}, "notes": ["The moments are spins alone, and a site's is that within a sphere whose radius is about 0.4 of its atom's shortest bond.", "A label such as Se1 counts that element's sites, in the structure's order.", "The values with spin–orbit coupling rest on a further run, with no atom moved and the spins started along c. All the others leave it out. A small change in an actinide's spin doesn't show that the coupling matters little.", "The polarisation is averaged over about 0.1 eV.", "A partly filled 5f shell has several states in r²SCAN, and a calculation can end in one that is up to 0.1 eV per atom above the lowest, with another gap and another ranking of the magnetic orders.", "The moments on uranium are the spins alone, without the orbital moment, which opposes the spin and is usually as large or larger. The real moments on uranium, and their order, may be quite different, or they may vanish.", "Without a U, r²SCAN+rVV10 can turn an insulating sulfide or selenide with moments into a metal, as r²SCAN did GaV₄S₈ in our tests, though most such metals had no gap in HSE06 either.", "r²SCAN+rVV10 can give a metal moments that are too large, or that the real one lacks, and can choose the wrong order."], "caution": "Some of these results are doubtful; see the notes after them.", "values": {"magnetic_order": "ferromagnetic", "kind_of_order_is_decided_in_this_method": true, "net_moment_μB_per_formula_unit": 6.0, "magnetisation_T": 0.41, "site_moments_μB": {"Mn": 4.17, "U": 1.75, "Se1": -0.07, "Se2": -0.09}, "spin_polarisation_at_fermi_level_percent": 100, "whole_band_gap_of_the_insulating_spin_eV": 2.11, "with_spin_orbit": {"sizes_of_spin_moments_μB": {"Mn": 4.2, "U": 1.59}, "net_spin_moment_μB_per_formula_unit": 5.94}, "without_it_on_the_same_k_points": {"sizes_of_spin_moments_μB": {"Mn": 4.17, "U": 1.74}, "net_spin_moment_μB_per_formula_unit": 6.0}, "list_of_orders": [{"order": "parallel spins", "energy_meV_per_magnetic_atom": 0}, {"order": "spins opposed in 1/4 of the Mn–U pairs at 3.86 Å, half of the Mn–Mn pairs at 3.93 Å and half of the U–U pairs at 4.23 Å", "energy_meV_per_magnetic_atom": 20}, {"order": "spins opposed in 1/4 of the Mn–U pairs at 3.86 Å, none of the Mn–Mn pairs at 3.93 Å and half of the U–U pairs at 4.23 Å", "energy_meV_per_magnetic_atom": 22}, {"order": "Mn opposed to U (spins opposed in all of the Mn–U pairs at 3.86 Å, none of the Mn–Mn pairs at 3.93 Å and none of the U–U pairs at 4.23 Å)", "energy_meV_per_magnetic_atom": 42}]}, "structure": {"cell": {"a": 7.865, "b": 8.459, "c": 10.276}, "sites": [["Li", "4e", 0, 0.25, 0.654], ["Mn", "4c", 0.25, 0.25, 0.25], ["U", "4a", 0, 0, 0], ["Se", "8h", 0, 0.037, 0.2637], ["Se", "8i", 0.236, 0.25, 0.9927]], "relaxed_in": "r²SCAN+rVV10", "starting_structure": "a calculated one from the Alexandria database"}, "ground_state": {"method": "r²SCAN+rVV10", "program": "dft", "energy_above_hull_meV_per_atom": 48}, "notes_on_the_results": {"notes": ["By their coarse meshes of k-points, the list's energies can be several meV off.", "The search of magnetic orders also led to another form, with space group Imma and 24.48 Å³ per atom, which is 4 meV per atom lower. That form is ferromagnetic, with moments of up to 4.17 μB within atomic spheres.", "This is the lowest state, but for one that is told of below, found from ten collinear starts. The list's distances and energies, per Mn or U atom, are from rougher runs with fewer k-points, on the structure relaxed from parallel spins. With the two compared states relaxed and with the full k-points, the best other state lies 7.9 meV per Mn or U atom higher. The list leaves out further states, from +31 up.", "The best other state, which lay at +20 meV per Mn or U atom in the rougher runs, has relaxed into a structure that differs from the ground state's by a strain of up to 0.5% and shifts of up to 0.10 Å. A start with parallel spins that is relaxed from there ends in another form, 4 meV per atom below the one whose results are given here. So the difference between the orders holds a change of structure, and isn't only a coupling of the spins.", "It is a half-metal, with its gap in the minority spin. r²SCAN puts the filled 5f levels of uranium too high and the empty ones too low, which can close a gap, and then makes its magnetic order and spin polarisation unreliable.", "Spin–orbit coupling takes the ground state's density of states at the Fermi level from 0.29 to 0.51 per eV per atom. So large a change may come from a sharp peak, and is then unreliable."]}}